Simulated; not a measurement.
{"material": "amorphous Hf₈₅Ba₁₅ oxide", "nominal_atomic_percent": {"Ba": 5.26, "Hf": 29.82, "O": 64.91}, "how_its_cells_were_made": "The learned potential PET-MAD-S 1.6 cooled 6 melts of about 101 atoms (starting temperature 4400 to 4500 K) at 97 to 99 K/ps, with its pressure corrected to DFT's, to 45% of their starting temperature, and then to 300 K in a few ps. VASP, in r²SCAN+rVV10 without spin, then relaxed each glass's atoms and volume at 0 K. Springs kept the hot anions from pairing. So fast a quench leaves more disorder than a real glass has, and the composition may really crystallise or unmix.", "cell": "Number 6 of 6. One cell's values scatter about the glass's.", "atoms_in_the_cell": {"Ba": 6, "Hf": 30, "O": 66}, "structure": {"method": "A learned potential's quench, last relaxed in r²SCAN+rVV10 by our DFT code.", "cubic_cell_side_angstrom": 11.087, "positions_angstrom": {"Ba": [[1.38, 6.74, 10.46], [6.79, 2.1, 6.98], [4.56, 10.77, 4.76], [10.91, 2.55, 11.07], [8.05, 7.47, 10.48], [3.1, 1.06, 8.77]], "Hf": [[7.18, 9.87, 2.15], [2.65, 9.27, 1.88], [10.93, 8.06, 3.13], [9.15, 4.46, 5.13], [5.44, 4.13, 3.91], [8.0, 2.08, 3.3], [9.93, 10.34, 8.38], [9.04, 4.36, 8.84], [2.08, 2.97, 4.84], [8.03, 4.4, 1.33], [1.08, 9.67, 5.79], [6.52, 9.85, 7.73], [0.91, 0.62, 3.19], [2.7, 6.75, 4.06], [4.32, 1.03, 1.2], [7.81, 7.01, 3.57], [10.69, 1.6, 6.31], [6.79, 6.0, 7.19], [4.63, 8.62, 10.55], [9.67, 7.49, 6.61], [5.22, 4.77, 9.89], [3.74, 7.62, 7.29], [10.23, 10.02, 0.47], [3.89, 4.51, 6.94], [7.49, 1.1, 10.52], [2.95, 3.82, 1.3], [0.69, 4.66, 7.3], [0.29, 4.75, 2.87], [5.27, 6.49, 1.57], [8.62, 10.29, 5.17]], "O": [[10.52, 3.0, 7.84], [7.86, 11.02, 8.88], [7.25, 8.88, 3.92], [7.6, 6.36, 1.66], [1.84, 0.98, 5.13], [1.16, 6.7, 2.51], [4.38, 2.74, 2.36], [6.27, 2.27, 4.18], [5.71, 0.06, 2.31], [1.4, 2.69, 2.91], [10.62, 0.09, 4.76], [9.71, 8.54, 4.78], [1.06, 4.55, 1.08], [5.46, 6.69, 10.58], [0.05, 3.42, 5.28], [9.11, 4.85, 10.88], [10.84, 0.52, 1.63], [4.59, 3.37, 8.44], [3.77, 6.33, 5.66], [10.96, 5.2, 8.99], [2.81, 0.18, 2.5], [8.2, 10.58, 0.53], [6.84, 10.79, 5.84], [9.16, 0.48, 6.81], [2.32, 5.83, 7.66], [3.84, 5.31, 2.66], [5.76, 8.0, 7.01], [6.0, 4.54, 0.8], [1.12, 7.7, 4.96], [7.6, 4.33, 3.57], [3.98, 3.37, 5.13], [4.86, 5.94, 8.12], [3.57, 8.46, 3.44], [10.07, 8.89, 9.87], [3.29, 8.24, 9.13], [3.43, 4.87, 10.82], [9.85, 6.11, 3.49], [2.78, 2.11, 0.25], [5.84, 4.66, 5.97], [1.74, 4.92, 4.31], [8.93, 2.4, 5.07], [6.01, 8.46, 1.32], [3.69, 10.24, 0.32], [0.58, 0.13, 7.39], [10.42, 0.31, 10.02], [10.53, 5.7, 6.16], [8.31, 0.13, 3.36], [3.51, 7.62, 0.95], [5.93, 6.27, 3.55], [2.17, 3.25, 6.93], [6.22, 9.12, 9.58], [0.78, 8.93, 1.11], [8.47, 9.12, 7.08], [5.01, 0.01, 7.64], [2.9, 9.27, 6.38], [8.63, 6.59, 8.08], [9.73, 3.58, 2.5], [8.05, 6.42, 5.5], [1.12, 9.68, 3.53], [7.02, 4.93, 8.98], [7.8, 2.3, 1.23], [8.27, 4.28, 6.88], [8.33, 2.6, 9.53], [9.3, 8.67, 1.98], [5.55, 1.29, 10.66], [11.08, 8.77, 7.26]]}}, "density": {"method": "The volume that VASP's r²SCAN+rVV10 gave after the learned potential's quench.", "known_error": "It was 4% from the measured density (root mean square) in 45 oxide glasses and dense films.", "g_per_cm3": 8.82}, "thermal_conductivity": {"method": "Calculated by the harmonic theory of Allen and Feldman, in r²SCAN+rVV10 without spin, by our plane-wave PAW DFT code. That relaxed the cell's atoms again at its volume, to 0.003 eV/Å, and found its force constants by perturbation theory, at 500 eV and Γ. They were interpolated to 4×4×4 wavevectors, with the long-ranged forces of the Born charges. A mode's diffusivity sums its couplings to the others by the heat flux, and we gave that sum's delta function a Gaussian's standard deviation of 1 meV, which is four spacings of the lower half of the modes. The modes have Bose–Einstein statistics, and the structure is frozen at every temperature. Anharmonicity, the long free paths of sound waves, any electrons' heat and a film's interfaces are left out.", "known_error": "It usually reads low, and it failed its check on films. For about 55 bulk oxide glasses at room temperature, it gave a median 0.8 of the measured value, and 0.65 to 1.1 for eight in ten. About a quarter of those were measured as diffusivities, which we multiplied by our own heat capacities. For 19 oxide and nitride films the median was 0.8 too, but that range was 0.5 to 1.6, and it predicted the changes between one laboratory's films no better than assuming none. In–Zn and In–Ga–Zn oxides read 0.45 to 0.75, and no oxide of Hf or Zr could be checked. Other temperatures are nearly unchecked, and the cold values can be much lower still, as Si₃N₄'s was at 100 K.", "at_300_k_w_per_m_k": 0.752, "along_x_y_and_z_at_300_k_w_per_m_k": [0.737, 0.75, 0.77], "by_temperature_w_per_m_k": {"100 K": 0.381, "150 K": 0.518, "200 K": 0.623, "250 K": 0.698, "300 K": 0.752, "400 K": 0.819, "500 K": 0.856, "600 K": 0.878}}, "dielectric_response": {"method": "Perturbation theory in r²SCAN+rVV10 by our DFT code, on a shifted 2×2×2 mesh, with the ions' part from the harmonic modes at Γ. One soft mode can dominate that part in a cell.", "known_error": "These weren't themselves checked against measurements. In 356 oxide cells both constants were a median 2% above those of a method in VASP, whose static constant erred by about 25% against measured oxides. That one was 1.6 to 1.8 times too high for five of nine films with much La or Zr, and only 0.4 to 0.6 of the four highest measured constants, those of Nb₂O₅, SrTa₂O₆, LaLuO₃ and a bismuth borate.", "electronic_dielectric_constant": 4.19, "static_dielectric_constant": 21.1, "mean_born_charges_e": {"Ba": 2.85, "Hf": 4.89, "O": -2.48}}, "run_times": ["r²SCAN+rVV10 relaxation, perturbation theory with a field and Allen–Feldman sums in our DFT code (102 atoms): 949 s on 16 vCPUs (AMD EPYC)."]}